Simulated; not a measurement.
{"reaction": "V(OtBu)4 + NH3 → V(NH2)(OtBu)3 + tBuOH", "what": "Exchange of OtBu in tetrakis(tert-butoxo)vanadium with NH3, in the gas", "ligands": {"OtBu": "tert-butoxo", "NH2": "amido"}, "about": "Each species is calculated as one uncharged molecule in vacuum, in its lowest form found, whatever its form in a real solid, liquid or vapour. Molecules are chosen to fill series, and some have never been made.", "series": ["Exchange of OtBu in M(OtBu)4 with NH3, in the gas", "Exchange of X in VX4 with NH3, in the gas"], "method": {"program": "The DFT code, in Gaussian basis sets, with all electrons and scalar relativity (X2C).", "structures": "Shapes, conformers and spins were searched with the learned potential OrbMol-v2. The lowest few of each spin were then relaxed in PBE0-D3(BJ), which also gave the harmonic vibrations. That used x2c-TZVPPall on C and H, and the energies' basis on other atoms.", "energies": "Single points on those structures, each with a search for lower electronic states, in x2c-TZVPPall (quadruple zeta from K on) with added diffuse functions, and with no counterpoise correction. Open shells are unrestricted, and so is a singlet where that lowers it. Each species has the spin that is lowest in ωB97M-V, which is the main method. ωB97M(2) is a double hybrid. Its second-order term can fail badly for a partly filled d shell, above all in the first row.", "thermal_terms": "An ideal gas at 1 bar, of rigid rotors with PBE0-D3(BJ)'s unscaled harmonic vibrations. The entropy of modes under about 100 cm⁻¹ is damped by Grimme's formula. Only one conformer counts, so entropies and free energies of floppy molecules are rough. All the methods share these terms, and the spin–orbit shift.", "charges_and_bond_orders": "Intrinsic charges and spin populations come from the DFT code's own form of intrinsic atomic orbitals, and bond orders are Wiberg–Mayer indices in similar orbitals.", "spin_orbit_coupling": "Only degenerate radicals' first-order lowering is counted, from their PBE0 orbitals, or for a free atom from the DFT code's built-in PBE atom."}, "check_against_measurements": "This reaction counts as unchecked, as the check had too few cases like it. On 30 measured exchange enthalpies (nearly all the mean, per ligand, of replacing all of a centre's halides, methyls or hydrides with HF or water), ωB97M-V is off by a mean of 5 kJ/mol (11%), and passes the marks that were set beforehand.", "check_of_the_search": "Of 139 random reactions that were searched again, with 2.5 times the effort and other random starts, 0 of 263 species and 2 of 32 saddles came out over 4 kJ/mol lower. The largest fall in a barrier was 41 kJ/mol (13%). The reaction enthalpies moved by a mean of 0.1 kJ/mol (0.04%). That leaves out 1 whose repeat hadn't ended.", "products_less_reactants": {"enthalpy_at_298_K_kJ_per_mol": {"ωB97M-V": 61.8, "PBE0-D3(BJ)": 59.2, "r²SCAN-D4": 65.4, "ωB97M(2)": 65.0}, "agreement": "The 4 values agree on its sign. They span 6 kJ/mol, or 10% of ωB97M-V's.", "its_parts_kJ_per_mol": {"ωB97M-V electronic energy": 63.4, "spin–orbit shift": 0.0, "PBE0-D3(BJ) zero-point energy": 2.1, "heating to 298 K": -3.7}, "PBE0-D3(BJ)_entropy_at_298_K_J_per_mol_K": 50, "ωB97M-V_Gibbs_energy_at_1_bar_kJ_per_mol": {"298 K": 47, "500 K": 34, "700 K": 20}, "D3(BJ)_dispersion's_part_of_PBE0's_value_kJ_per_mol": 15.9}, "barrier": {"path": "One step, in the reactant's spin, in which one molecule of the co-reactant binds to the centre, and passes a hydrogen to the leaving ligand's donor atom. No other mechanism was searched, and one may be faster. Any complex of the two reactants isn't calculated here. Where a Lewis acid meets a base such as NH3 or H2O, the barrier from their complex can be higher by 100 kJ/mol or more.", "search": "It's the lowest found in 48 tries with the learned potential OrbMol-v2, refined in PBE0-D3(BJ). Only the potential's own saddle, which lies close by, was followed downhill to both sides.", "check_against_measurements": "This kind of step is unchecked, as the check had no such case. A check on 9 measured activation energies (of β-hydride elimination from alkyls of B, Al and Ga, and of the decay of SiH4, Si2H6 and GeH4) missed its marks, as only 5 gave a saddle in PBE0. With ωB97M-V added for such saddles, 9 of the same cases give one, and ωB97M-V is off by a mean of 10 kJ/mol (6.3%), and most on Si2H6, whose saddle lies under its products. Its changes between like molecules are 83% off, and too few are clear for a verdict.", "from_the_separate_reactants_to_the_saddle_without_tunnelling": {"enthalpy_at_298_K_kJ_per_mol": {"ωB97M-V": 82.7, "PBE0-D3(BJ)": 76.8, "r²SCAN-D4": 75.1, "ωB97M(2)": 83.5}, "agreement": "The 4 values agree on its sign. They span 8 kJ/mol, or 10% of ωB97M-V's.", "its_parts_kJ_per_mol": {"ωB97M-V electronic energy": 90.3, "spin–orbit shift": 0.0, "PBE0-D3(BJ) zero-point energy": -2.0, "heating to 298 K": -5.6}, "PBE0-D3(BJ)_entropy_at_298_K_J_per_mol_K": -159, "ωB97M-V_Gibbs_energy_at_1_bar_kJ_per_mol": {"298 K": 130, "500 K": 162, "700 K": 192}, "D3(BJ)_dispersion's_part_of_PBE0's_value_kJ_per_mol": -17.7}, "saddle_in_PBE0-D3(BJ)": {"imaginary_wavenumber_cm⁻¹": 983, "breaking": [{"bond": "N–H", "length_Å": 1.282, "order": 0.44}, {"bond": "V–O", "length_Å": 2.136, "order": 0.33}], "forming": [{"bond": "O–H", "length_Å": 1.181, "order": 0.42}, {"bond": "V–N", "length_Å": 2.077, "order": 0.53}], "moving_hydrogen's_intrinsic_charge_e": 0.33, "centre's_intrinsic_charge_e": 1.49, "atoms_Å": "V 0.000 0.000 0.000; C -2.316 2.610 0.845; C -2.302 1.779 -0.431; C -1.552 2.504 -1.540; C -3.725 1.475 -0.881; O -1.703 0.519 -0.150; H -2.810 3.569 0.673; H -2.858 2.079 1.630; H -1.297 2.792 1.184; H -0.530 2.723 -1.235; H -2.053 3.443 -1.783; H -1.523 1.888 -2.441; H -3.714 0.867 -1.787; H -4.270 2.398 -1.089; H -4.258 0.925 -0.104; C 1.731 -0.300 -3.702; C 0.786 -1.001 -2.737; C 1.315 -2.378 -2.367; C -0.612 -1.092 -3.326; O 0.745 -0.193 -1.569; H 2.727 -0.216 -3.264; H 1.810 -0.860 -4.636; H 1.366 0.703 -3.927; H 1.387 -3.009 -3.254; H 2.311 -2.290 -1.927; H 0.651 -2.851 -1.644; H -1.296 -1.531 -2.602; H -0.977 -0.099 -3.592; H -0.606 -1.709 -4.226; C 3.092 1.348 0.076; C 2.002 2.073 0.854; C 2.276 2.015 2.352; C 1.927 3.526 0.397; O 0.729 1.514 0.605; H 4.058 1.829 0.237; H 3.177 0.307 0.394; H 2.867 1.357 -0.990; H 2.357 0.982 2.691; H 1.465 2.497 2.900; H 3.210 2.526 2.593; H 2.867 4.044 0.593; H 1.722 3.574 -0.674; H 1.125 4.046 0.925; C -2.525 -1.932 1.795; C -1.984 -2.592 0.530; C -2.981 -2.450 -0.607; C -1.701 -4.066 0.794; O -0.752 -1.995 0.145; H -3.461 -2.401 2.104; H -1.813 -2.038 2.617; H -2.706 -0.872 1.618; H -3.943 -2.886 -0.329; H -2.619 -2.971 -1.496; H -3.127 -1.399 -0.848; H -2.616 -4.597 1.069; H -0.982 -4.179 1.608; H -1.284 -4.534 -0.099; N 0.861 -1.073 1.556; H 0.042 -1.898 1.015; H 1.857 -1.223 1.474; H 0.672 -0.722 2.485"}}, "rates": {"method": "Transition-state theory for this one path, with no tunnelling or recrossing, for a free precursor molecule in 100 Pa of the co-reactant. It's capped where the step or its reverse would outrun the collisions of hard spheres 5 Å across. Where the two bind by over about 90 kJ/mol, most of the precursor can be held as their complex, and reacts more slowly than this. It's the forward rate alone, in the high-pressure limit, so a small molecule at a reactor's pressure can be far slower, and a surface far faster. The rates aren't checked against measurements, and an error of 10 kJ/mol changes one 8-fold at 300 °C. The methods share their entropies, whose error can be tenfold too, and isn't in the spread.", "200 °C": {"log10_of_the_rate_per_s": {"ωB97M-V": -7.4, "PBE0-D3(BJ)": -6.7, "r²SCAN-D4": -6.6, "ωB97M(2)": -7.5}, "spread_across_methods_in_powers_of_ten": 0.9, "in_ωB97M-V": {"set_by": "the saddle", "ΔH_kJ_per_mol": 83, "log10_of_the_prefactor_of_exp(−ΔH/RT)_per_s": 1.8}}, "300 °C": {"log10_of_the_rate_per_s": {"ωB97M-V": -5.7, "PBE0-D3(BJ)": -5.1, "r²SCAN-D4": -5.0, "ωB97M(2)": -5.7}, "spread_across_methods_in_powers_of_ten": 0.8, "in_ωB97M-V": {"set_by": "the saddle", "ΔH_kJ_per_mol": 84, "log10_of_the_prefactor_of_exp(−ΔH/RT)_per_s": 2.0}}, "400 °C": {"log10_of_the_rate_per_s": {"ωB97M-V": -4.4, "PBE0-D3(BJ)": -4.0, "r²SCAN-D4": -3.8, "ωB97M(2)": -4.5}, "spread_across_methods_in_powers_of_ten": 0.7, "in_ωB97M-V": {"set_by": "the saddle", "ΔH_kJ_per_mol": 85, "log10_of_the_prefactor_of_exp(−ΔH/RT)_per_s": 2.2}}}, "species": [{"species": "V(OtBu)4", "name": "tetrakis(tert-butoxo)vanadium", "formula": "C16H36O4V", "spin": "doublet", "⟨S²⟩_in_ωB97M-V": 0.756, "starts_relaxed": {"by the learned potential": 48, "by DFT, until clearly higher": 2}, "in_PBE0-D3(BJ)": {"bonds_to_the_centre": [{"ligand": "OtBu", "count": 4, "distances_Å": {"V–O": 1.772}, "bond_order": 0.94, "relaxed_force_constant_N_per_m": 371, "ligand's_intrinsic_charge_e": -0.37}], "angles_degrees": {"O–V–O": [108, 110]}, "centre's_charge_e": {"intrinsic": 1.48, "Bader": 2.16}, "centre's_intrinsic_spin_population": 1.01, "dipole_moment_D": 0.0, "highest_filled_level_eV": -5.89, "orbital_gap_eV": 4.42, "zero_point_energy_kJ_per_mol": 1322.0, "entropy_at_298_K_J_per_mol_K": 756, "strongest_harmonic_infrared_bands_[cm⁻¹,km/mol]": [[640, 221], [987, 783], [997, 393], [1211, 554], [3136, 412]], "atoms_Å": "V 0.000 0.000 0.000; C -2.338 2.697 0.159; C -1.923 1.918 -1.081; C -0.776 2.618 -1.796; C -3.102 1.728 -2.023; O -1.519 0.616 -0.673; H -2.669 3.703 -0.108; H -3.159 2.187 0.666; H -1.498 2.776 0.850; H 0.071 2.759 -1.121; H -1.091 3.599 -2.155; H -0.439 2.027 -2.649; H -2.798 1.148 -2.896; H -3.486 2.692 -2.362; H -3.905 1.192 -1.516; C 2.106 -0.584 -3.453; C 1.308 -1.208 -2.319; C 2.065 -2.373 -1.698; C -0.060 -1.660 -2.813; O 1.157 -0.198 -1.328; H 3.068 -0.227 -3.083; H 2.285 -1.311 -4.247; H 1.564 0.264 -3.874; H 2.216 -3.171 -2.427; H 3.042 -2.040 -1.344; H 1.506 -2.774 -0.850; H -0.634 -2.113 -2.002; H -0.625 -0.812 -3.202; H 0.048 -2.400 -3.609; C 2.760 2.141 0.766; C 1.941 1.315 1.746; C 2.594 -0.039 1.984; C 1.757 2.057 3.061; O 0.639 1.138 1.199; H 3.767 2.315 1.151; H 2.836 1.621 -0.191; H 2.284 3.109 0.599; H 2.731 -0.573 1.042; H 1.974 -0.653 2.639; H 3.574 0.086 2.450; H 2.721 2.253 3.534; H 1.253 3.009 2.888; H 1.148 1.466 3.747; C -1.746 -0.916 2.605; C -1.322 -2.021 1.647; C -2.488 -2.447 0.768; C -0.759 -3.207 2.416; O -0.276 -1.556 0.801; H -2.515 -1.279 3.290; H -0.893 -0.570 3.191; H -2.154 -0.065 2.056; H -3.314 -2.825 1.375; H -2.175 -3.237 0.083; H -2.845 -1.599 0.181; H -1.518 -3.638 3.072; H 0.091 -2.894 3.025; H -0.420 -3.978 1.722"}}, {"species": "NH3", "name": "ammonia", "formula": "H3N", "smiles": "N", "spin": "singlet"}, {"species": "V(NH2)(OtBu)3", "name": "amidotris(tert-butoxo)vanadium", "formula": "C12H29NO3V", "spin": "doublet", "⟨S²⟩_in_ωB97M-V": 0.757, "starts_relaxed": {"by the learned potential": 48, "by DFT, until clearly higher": 2}, "in_PBE0-D3(BJ)": {"bonds_to_the_centre": [{"ligand": "NH2", "count": 1, "distances_Å": {"V–N": 1.835}, "bond_order": 1.07, "relaxed_force_constant_N_per_m": 354, "ligand's_intrinsic_charge_e": -0.31}, {"ligand": "OtBu", "count": 1, "distances_Å": {"V–O": 1.791}, "bond_order": 0.9, "relaxed_force_constant_N_per_m": 352, "ligand's_intrinsic_charge_e": -0.41}, {"ligand": "OtBu", "count": 2, "distances_Å": {"V–O": 1.764}, "bond_order": 0.94, "relaxed_force_constant_N_per_m": 380, "ligand's_intrinsic_charge_e": -0.37}], "angles_degrees": {"N–V–O": [97, 110, 111], "O–V–O": [111, 113, 114]}, "centre's_charge_e": {"intrinsic": 1.45, "Bader": 2.13}, "centre's_intrinsic_spin_population": 1.03, "dipole_moment_D": 0.66, "highest_filled_level_eV": -5.91, "orbital_gap_eV": 4.6, "zero_point_energy_kJ_per_mol": 1058.5, "entropy_at_298_K_J_per_mol_K": 675, "strongest_harmonic_infrared_bands_[cm⁻¹,km/mol]": [[992, 257], [1020, 558], [1212, 450], [3133, 175], [3137, 172]], "atoms_Å": "V 0.000 0.000 0.000; N 0.637 0.374 -1.680; H 0.483 1.272 -2.115; H 1.156 -0.245 -2.285; C -1.241 1.196 2.656; C -1.496 2.064 1.428; C -1.031 3.491 1.680; C -2.977 2.045 1.077; O -0.772 1.587 0.305; H -0.182 1.194 2.916; H -1.806 1.568 3.512; H -1.551 0.164 2.472; H -1.568 3.934 2.521; H 0.037 3.508 1.903; H -1.205 4.102 0.794; H -3.153 2.607 0.159; H -3.573 2.488 1.877; H -3.317 1.019 0.927; C 3.603 -0.439 0.316; C 2.648 0.130 1.354; C 2.650 1.651 1.304; C 3.012 -0.360 2.747; O 1.348 -0.366 1.077; H 3.572 -1.530 0.334; H 3.319 -0.097 -0.681; H 4.627 -0.117 0.514; H 3.649 2.039 1.513; H 2.341 2.001 0.317; H 1.962 2.059 2.045; H 2.982 -1.450 2.783; H 2.303 0.027 3.481; H 4.014 -0.028 3.025; C -1.631 -2.968 -1.677; C -2.211 -1.832 -0.847; C -2.772 -0.746 -1.753; C -3.284 -2.350 0.099; O -1.164 -1.323 -0.037; H -2.402 -3.431 -2.296; H -0.845 -2.588 -2.333; H -1.201 -3.730 -1.026; H -3.158 0.086 -1.164; H -3.585 -1.143 -2.364; H -1.992 -0.364 -2.414; H -2.866 -3.106 0.765; H -3.677 -1.534 0.708; H -4.111 -2.793 -0.459"}}, {"species": "tBuOH", "name": "tert-butanol", "formula": "C4H10O", "smiles": "CC(C)(C)O", "spin": "singlet"}], "run_times": ["search over shapes, conformers and spins, with the learned potential OrbMol-v2, 4 runs (4 to 57 atoms): 11 to 735 s each on 4 vCPUs (AMD EPYC).", "PBE0-D3(BJ) relaxations and vibrations, in the DFT code (57 atoms): 1,875 s on 32 vCPUs (AMD EPYC).", "single points in four functionals, with PBE0's charges and bond orders, in the DFT code, 2 runs (57 to 61 atoms): 954 to 1,174 s each on 32 vCPUs (AMD EPYC).", "PBE0-D3(BJ) relaxations and vibrations, in the DFT code, 2 runs (4 to 15 atoms): 7 to 30 s each on 4 vCPUs (AMD EPYC).", "single points in four functionals, with PBE0's charges and bond orders, in the DFT code, 2 runs (4 to 15 atoms): 15 to 38 s each on 4 vCPUs (AMD EPYC).", "PBE0-D3(BJ) relaxations and vibrations, in the DFT code (46 atoms): 5,960 s on 16 vCPUs (AMD EPYC).", "single points in four functionals, with PBE0's charges and bond orders, in the DFT code (46 atoms): 1,083 s on 16 vCPUs (AMD EPYC).", "search for the saddle point, with the learned potential OrbMol-v2 (61 atoms): 4,747 s on 4 vCPUs (AMD EPYC).", "PBE0-D3(BJ) saddle search and vibrations, in the DFT code (61 atoms): 2,466 s on 32 vCPUs (AMD EPYC)."]}